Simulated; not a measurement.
{"series": "the step X• + NH₃ → X–NH₂ + H (X is the site's own atom), at the dangling bonds in a stack of HfO₂/SiO₂ on Si₀.₇₅Ge₀.₂₅(001)", "what_changes": "the site", "about": "These values are gathered from the members' own records, and the series may have further members that aren't given here. A pair of members is compared in the methods that have both. The methods disagree on it if two put it in opposite orders, each by more than any stated margin, and it's otherwise too close to tell if one is within that margin. Signs are counted likewise. A percentage is null where the mean size is within the margin. Agreement between methods doesn't show that they're right.", "quantities": [{"quantity": "the reverse barrier, in eV", "methods_and_checks": ["Plane-wave PAW DFT, with waves that fade out about a cutoff of 510 eV and end at 561, the one k-point (¼, ¼, ¼) and 0.01 eV of Gaussian smearing. A learned potential proposed each route, and r²SCAN and HSE06 each relaxed its ends and its elastic band, unless a member's note says otherwise. The other hybrids are single points on HSE06's path, and the other functionals on r²SCAN's. Each member has its own lowest route, so the partner atoms can differ, as well as what the series changes. A route has a start and an end. Each is this route's own local minimum, with the reactants or the products side by side, and their lowest form can lie well under it. A site alone was relaxed once from the clean stack's structure, with no search for lower forms. Against 10 measured activation energies of H₂'s reaction with dangling bonds and of the H's loss, with zero-point terms, HSE06 was 0.35 eV off on average (16% of their size). That missed our marks, but beat predicting no change between like cases. The others' mean misses were: HISS 0.36 eV (17%), r²SCAN 0.39 eV (18%). At the Si and Ge of a channel, its barriers counted from H₂ in the gas were on average 0.33 eV too low (21%), and its energies to free an H atom 0.48 eV too high (18%). Some of the measured barriers count from H₂ dissolved in the oxide, which could move that first error by 0.1 eV (6%) either way. Those are all in Si, SiGe, SiC or SiO₂, and no other material's, passivant's or step's energy was checked."], "members": [{"member": "a dangling bond on Si, backed by one Ge, one O and one Si, at H102, 0.6 Å into the Si₀.₇₅Ge₀.₂₅ from interface 1, the upper (001) face of Si₀.₇₅Ge₀.₂₅ under SiO₂", "note": "In HSE06 and r²SCAN the step between the relaxed ends differs from its name, as Si91–N290 is bonded at both ends. In HSE06 and r²SCAN the H that is given off ends bonded to Si84, and not as a free atom. In r²SCAN another route's end, with the products placed otherwise, lies 0.90 eV under this one's, so the barrier from there is that much higher.", "HSE06": 0.23, "HISS": 0.36, "LC-ωPBE": 0.42, "r²SCAN": 0.24, "r²SCAN+rVV10": 0.23, "RPBE": 0.11}, {"member": "a dangling bond on Si, backed by two Ge and one O, at H114, 0.4 Å into the Si₀.₇₅Ge₀.₂₅ from interface 4, the lower (001) face of Si₀.₇₅Ge₀.₂₅ under SiO₂", "note": "In HSE06 and r²SCAN the step between the relaxed ends differs from its name, as Si4–N290 is bonded at both ends. In HSE06 and r²SCAN the end reacted as it relaxed, so it was relaxed again with N290–H293 held apart, at about a learned potential's distance. It is no minimum, and energies that count from it depend on that distance. In HSE06 and r²SCAN the H that is given off ends bonded to Hf266, and not as a free atom. In HSE06 and r²SCAN the program warned that the band's barrier is doubtful. In HSE06 and r²SCAN no point of the path is higher than its end, which stands for the top.", "HSE06": 0.0, "HISS": 0.0, "LC-ωPBE": 0.0, "r²SCAN": 0.0, "r²SCAN+rVV10": 0.0, "RPBE": 0.0}, {"member": "a dangling bond on Si, backed by two Ge and one Si, at H116, 0.6 Å into the Si₀.₇₅Ge₀.₂₅ from interface 4, the lower (001) face of Si₀.₇₅Ge₀.₂₅ under SiO₂", "note": "In HSE06 and r²SCAN the step between the relaxed ends differs from its name, as Si131–N290 also forms and Si6–N290 is bonded at both ends. In HSE06 and r²SCAN the H that is given off ends bonded to Si11, and not as a free atom.", "HSE06": 0.5, "HISS": 0.57, "LC-ωPBE": 0.66, "r²SCAN": 0.44, "r²SCAN+rVV10": 0.43, "RPBE": 0.42}], "agreement": {"margin": 0.05, "all methods": {"on_each_member's_sign": {"agree": 2, "disagree": 0, "too_close_to_tell": 1}, "on_each_pair's_order": {"agree": 3, "disagree": 0}}, "HISS against HSE06": {"on_each_member's_sign": {"agree": 2, "disagree": 0, "too_close_to_tell": 1}, "on_each_pair's_order": {"agree": 3, "disagree": 0}, "mean_difference": 0.0667, "mean_absolute_difference_as_percent_of_the_mean_size": 27.4, "mean_absolute_difference_in_changes_between_members_as_percent_of_their_mean_size": 26.0}, "LC-ωPBE against HSE06": {"on_each_member's_sign": {"agree": 2, "disagree": 0, "too_close_to_tell": 1}, "on_each_pair's_order": {"agree": 3, "disagree": 0}, "mean_difference": 0.117, "mean_absolute_difference_as_percent_of_the_mean_size": 47.9, "mean_absolute_difference_in_changes_between_members_as_percent_of_their_mean_size": 38.0}, "r²SCAN against HSE06": {"on_each_member's_sign": {"agree": 2, "disagree": 0, "too_close_to_tell": 1}, "on_each_pair's_order": {"agree": 3, "disagree": 0}, "mean_difference": -0.0167, "mean_absolute_difference_as_percent_of_the_mean_size": 9.6, "mean_absolute_difference_in_changes_between_members_as_percent_of_their_mean_size": 14.0}, "r²SCAN+rVV10 against HSE06": {"on_each_member's_sign": {"agree": 2, "disagree": 0, "too_close_to_tell": 1}, "on_each_pair's_order": {"agree": 3, "disagree": 0}, "mean_difference": -0.0233, "mean_absolute_difference_as_percent_of_the_mean_size": 9.6, "mean_absolute_difference_in_changes_between_members_as_percent_of_their_mean_size": 14.0}, "RPBE against HSE06": {"on_each_member's_sign": {"agree": 2, "disagree": 0, "too_close_to_tell": 1}, "on_each_pair's_order": {"agree": 3, "disagree": 0}, "mean_difference": -0.0667, "mean_absolute_difference_as_percent_of_the_mean_size": 27.4, "mean_absolute_difference_in_changes_between_members_as_percent_of_their_mean_size": 24.0}}}, {"quantity": "the top's height over the separated reactants, with the site neutral, any molecule in the gas and any carrier at the band edge of Si₀.₇₅Ge₀.₂₅, in eV", "methods_and_checks": ["Plane-wave PAW DFT, with waves that fade out about a cutoff of 510 eV and end at 561, the one k-point (¼, ¼, ¼) and 0.01 eV of Gaussian smearing. A learned potential proposed each route, and r²SCAN and HSE06 each relaxed its ends and its elastic band, unless a member's note says otherwise. The other hybrids are single points on HSE06's path, and the other functionals on r²SCAN's. Each member has its own lowest route, so the partner atoms can differ, as well as what the series changes. A route has a start and an end. Each is this route's own local minimum, with the reactants or the products side by side, and their lowest form can lie well under it. A site alone was relaxed once from the clean stack's structure, with no search for lower forms. Against 10 measured activation energies of H₂'s reaction with dangling bonds and of the H's loss, with zero-point terms, HSE06 was 0.35 eV off on average (16% of their size). That missed our marks, but beat predicting no change between like cases. The others' mean misses were: HISS 0.36 eV (17%), r²SCAN 0.39 eV (18%). At the Si and Ge of a channel, its barriers counted from H₂ in the gas were on average 0.33 eV too low (21%), and its energies to free an H atom 0.48 eV too high (18%). Some of the measured barriers count from H₂ dissolved in the oxide, which could move that first error by 0.1 eV (6%) either way. Those are all in Si, SiGe, SiC or SiO₂, and no other material's, passivant's or step's energy was checked."], "members": [{"member": "a dangling bond on Si, backed by one Ge, one O and one Si, at H102, 0.6 Å into the Si₀.₇₅Ge₀.₂₅ from interface 1, the upper (001) face of Si₀.₇₅Ge₀.₂₅ under SiO₂", "note": "In HSE06 and r²SCAN the step between the relaxed ends differs from its name, as Si91–N290 is bonded at both ends. In HSE06 and r²SCAN the H that is given off ends bonded to Si84, and not as a free atom. In r²SCAN another route's end, with the products placed otherwise, lies 0.90 eV under this one's, so the barrier from there is that much higher.", "HSE06": 0.59, "HISS": 0.67, "LC-ωPBE": 0.78, "r²SCAN": 0.3, "r²SCAN+rVV10": 0.04, "RPBE": 1.04}, {"member": "a dangling bond on Si, backed by two Ge and one O, at H114, 0.4 Å into the Si₀.₇₅Ge₀.₂₅ from interface 4, the lower (001) face of Si₀.₇₅Ge₀.₂₅ under SiO₂", "note": "In HSE06 and r²SCAN the step between the relaxed ends differs from its name, as Si4–N290 is bonded at both ends. In HSE06 and r²SCAN the end reacted as it relaxed, so it was relaxed again with N290–H293 held apart, at about a learned potential's distance. It is no minimum, and energies that count from it depend on that distance. In HSE06 and r²SCAN the H that is given off ends bonded to Hf266, and not as a free atom. In HSE06 and r²SCAN the program warned that the band's barrier is doubtful. In HSE06 and r²SCAN no point of the path is higher than its end, which stands for the top.", "HSE06": 0.29, "HISS": 0.26, "LC-ωPBE": 0.27, "r²SCAN": -0.01, "r²SCAN+rVV10": -0.26, "RPBE": 0.65}, {"member": "a dangling bond on Si, backed by two Ge and one Si, at H116, 0.6 Å into the Si₀.₇₅Ge₀.₂₅ from interface 4, the lower (001) face of Si₀.₇₅Ge₀.₂₅ under SiO₂", "note": "In HSE06 and r²SCAN the step between the relaxed ends differs from its name, as Si131–N290 also forms and Si6–N290 is bonded at both ends. In HSE06 and r²SCAN the H that is given off ends bonded to Si11, and not as a free atom.", "HSE06": 1.55, "HISS": 1.67, "LC-ωPBE": 1.76, "r²SCAN": 1.19, "r²SCAN+rVV10": 0.9, "RPBE": 1.92}, {"member": "a dangling bond on Si, backed by two Si and one Ge, at H104, 0.4 Å into the Si₀.₇₅Ge₀.₂₅ from interface 1, the upper (001) face of Si₀.₇₅Ge₀.₂₅ under SiO₂", "note": "In HSE06 and r²SCAN the step between the relaxed ends differs from its name, as Si93–N290 is bonded at both ends. In HSE06 and r²SCAN the H that is given off ends bonded to Hf140, and not as a free atom. The two paths differ in whether Hf239–O286 changes, so some of the functionals' spread may come from that.", "HSE06": 0.9, "HISS": 0.94, "LC-ωPBE": 0.98, "r²SCAN": 0.64, "r²SCAN+rVV10": 0.4, "RPBE": 1.12}], "agreement": {"margin": 0.05, "all methods": {"on_each_member's_sign": {"agree": 2, "disagree": 1, "too_close_to_tell": 1}, "on_each_pair's_order": {"agree": 6, "disagree": 0}}, "HISS against HSE06": {"on_each_member's_sign": {"agree": 4, "disagree": 0}, "on_each_pair's_order": {"agree": 6, "disagree": 0}, "mean_difference": 0.0525, "mean_absolute_difference_as_percent_of_the_mean_size": 8.1, "mean_absolute_difference_in_changes_between_members_as_percent_of_their_mean_size": 12.0}, "LC-ωPBE against HSE06": {"on_each_member's_sign": {"agree": 4, "disagree": 0}, "on_each_pair's_order": {"agree": 6, "disagree": 0}, "mean_difference": 0.115, "mean_absolute_difference_as_percent_of_the_mean_size": 15.0, "mean_absolute_difference_in_changes_between_members_as_percent_of_their_mean_size": 19.6}, "r²SCAN against HSE06": {"on_each_member's_sign": {"agree": 3, "disagree": 0, "too_close_to_tell": 1}, "on_each_pair's_order": {"agree": 6, "disagree": 0}, "mean_difference": -0.302, "mean_absolute_difference_as_percent_of_the_mean_size": 36.3, "mean_absolute_difference_in_changes_between_members_as_percent_of_their_mean_size": 7.6}, "r²SCAN+rVV10 against HSE06": {"on_each_member's_sign": {"agree": 2, "disagree": 1, "too_close_to_tell": 1}, "on_each_pair's_order": {"agree": 6, "disagree": 0}, "mean_difference": -0.562, "mean_absolute_difference_as_percent_of_the_mean_size": 67.6, "mean_absolute_difference_in_changes_between_members_as_percent_of_their_mean_size": 11.0}, "RPBE against HSE06": {"on_each_member's_sign": {"agree": 4, "disagree": 0}, "on_each_pair's_order": {"agree": 6, "disagree": 0}, "mean_difference": 0.35, "mean_absolute_difference_as_percent_of_the_mean_size": 42.0, "mean_absolute_difference_in_changes_between_members_as_percent_of_their_mean_size": 17.1}}}, {"quantity": "the barrier from the start, in eV", "methods_and_checks": ["Plane-wave PAW DFT, with waves that fade out about a cutoff of 510 eV and end at 561, the one k-point (¼, ¼, ¼) and 0.01 eV of Gaussian smearing. A learned potential proposed each route, and r²SCAN and HSE06 each relaxed its ends and its elastic band, unless a member's note says otherwise. The other hybrids are single points on HSE06's path, and the other functionals on r²SCAN's. Each member has its own lowest route, so the partner atoms can differ, as well as what the series changes. A route has a start and an end. Each is this route's own local minimum, with the reactants or the products side by side, and their lowest form can lie well under it. A site alone was relaxed once from the clean stack's structure, with no search for lower forms. Against 10 measured activation energies of H₂'s reaction with dangling bonds and of the H's loss, with zero-point terms, HSE06 was 0.35 eV off on average (16% of their size). That missed our marks, but beat predicting no change between like cases. The others' mean misses were: HISS 0.36 eV (17%), r²SCAN 0.39 eV (18%). At the Si and Ge of a channel, its barriers counted from H₂ in the gas were on average 0.33 eV too low (21%), and its energies to free an H atom 0.48 eV too high (18%). Some of the measured barriers count from H₂ dissolved in the oxide, which could move that first error by 0.1 eV (6%) either way. Those are all in Si, SiGe, SiC or SiO₂, and no other material's, passivant's or step's energy was checked."], "members": [{"member": "a dangling bond on Si, backed by two Ge and one Si, at H116, 0.6 Å into the Si₀.₇₅Ge₀.₂₅ from interface 4, the lower (001) face of Si₀.₇₅Ge₀.₂₅ under SiO₂", "note": "In HSE06 and r²SCAN the step between the relaxed ends differs from its name, as Si131–N290 also forms and Si6–N290 is bonded at both ends. In HSE06 and r²SCAN the H that is given off ends bonded to Si11, and not as a free atom.", "HSE06": 1.36, "HISS": 1.47, "LC-ωPBE": 1.47, "r²SCAN": 1.25, "r²SCAN+rVV10": 1.24, "RPBE": 1.24}, {"member": "a dangling bond on Si, backed by two Si and one Ge, at H104, 0.4 Å into the Si₀.₇₅Ge₀.₂₅ from interface 1, the upper (001) face of Si₀.₇₅Ge₀.₂₅ under SiO₂", "note": "In HSE06 and r²SCAN the step between the relaxed ends differs from its name, as Si93–N290 is bonded at both ends. In HSE06 and r²SCAN the H that is given off ends bonded to Hf140, and not as a free atom. The two paths differ in whether Hf239–O286 changes, so some of the functionals' spread may come from that.", "HSE06": 1.57, "HISS": 1.55, "LC-ωPBE": 1.31, "r²SCAN": 1.42, "r²SCAN+rVV10": 1.41, "RPBE": 1.51}], "agreement": {"margin": 0.05, "all methods": {"on_each_member's_sign": {"agree": 2, "disagree": 0}, "on_each_pair's_order": {"agree": 0, "disagree": 1}}, "HISS against HSE06": {"on_each_member's_sign": {"agree": 2, "disagree": 0}, "on_each_pair's_order": {"agree": 1, "disagree": 0}, "mean_difference": 0.045, "mean_absolute_difference_as_percent_of_the_mean_size": 4.4, "mean_absolute_difference_in_changes_between_members_as_percent_of_their_mean_size": 61.9}, "LC-ωPBE against HSE06": {"on_each_member's_sign": {"agree": 2, "disagree": 0}, "on_each_pair's_order": {"agree": 0, "disagree": 1}, "mean_difference": -0.075, "mean_absolute_difference_as_percent_of_the_mean_size": 12.6, "mean_absolute_difference_in_changes_between_members_as_percent_of_their_mean_size": 176.2}, "r²SCAN against HSE06": {"on_each_member's_sign": {"agree": 2, "disagree": 0}, "on_each_pair's_order": {"agree": 1, "disagree": 0}, "mean_difference": -0.13, "mean_absolute_difference_as_percent_of_the_mean_size": 8.9, "mean_absolute_difference_in_changes_between_members_as_percent_of_their_mean_size": 19.0}, "r²SCAN+rVV10 against HSE06": {"on_each_member's_sign": {"agree": 2, "disagree": 0}, "on_each_pair's_order": {"agree": 1, "disagree": 0}, "mean_difference": -0.14, "mean_absolute_difference_as_percent_of_the_mean_size": 9.6, "mean_absolute_difference_in_changes_between_members_as_percent_of_their_mean_size": 19.0}, "RPBE against HSE06": {"on_each_member's_sign": {"agree": 2, "disagree": 0}, "on_each_pair's_order": {"agree": 1, "disagree": 0}, "mean_difference": -0.09, "mean_absolute_difference_as_percent_of_the_mean_size": 6.1, "mean_absolute_difference_in_changes_between_members_as_percent_of_their_mean_size": 28.6}}}]}